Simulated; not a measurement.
{"formula": "NaFeBr4", "space_group": "P-42c", "property": "effective masses", "method": {"name": "r²SCAN+U+rVV10 without spin–orbit coupling or phonons, as the bare bands' conductivity masses, averaged over each edge's carriers at 300 K", "program": "The DFT code and BoltzTraP2 26.3.1"}, "notes": ["A carrier's mass is the harmonic mean over directions.", "The distance to the next band is the least at one k-point, among the states within 0.1 eV of the edge.", "The moments are held in their order, which a real crystal may have lost at 300 K. Another order, even of nearly the same energy, can halve or double a heavy mass.", "Values are capped at 50 mₑ. A heavier mass is only rough, and the interpolation's noise can make it far too light.", "The magnetic cell is 4 times as large as the crystal's primitive cell. That folds the bands, so the next band can be the same one, brought from another wavevector.", "These masses can depend strongly on the U, and with the same U two codes differed by a quarter in one of our tests. Real carriers in such a crystal may hop as small polarons, which are left out.", "The remaining notes are on the crystal's structure and ground state.", "In our tests on five chlorides and bromides, the gap in r²SCAN with a U was up to 1.5 eV too narrow.", "r²SCAN+U+rVV10 can choose the wrong magnetic order, or give one to a crystal that really has none."], "caution": "Some of these results are doubtful; see the notes after them.", "structure": {"cell": {"a": 5.868, "c": 12.158}, "sites": [["Na", "2e", 0, 0, 0], ["Fe", "2b", 0.5, 0, 0.25], ["Br", "8n", 0.2494, 0.2813, 0.6404]], "relaxed_in": "r²SCAN+U+rVV10 (U = 2.5 eV on Fe)", "starting_structure": "a calculated one from the Alexandria database"}, "values": {"electron_mass_mₑ": "over 50", "electron_masses_by_direction_mₑ": {"in the ab plane": "over 50", "along c": "over 50"}, "electron_density_of_states_mass_mₑ": 31, "effective_density_of_conduction_states_at_300_K_per_cm3": 4.3e+21, "distance_to_the_next_conduction_band_of_its_spin_eV": 0.0, "hole_mass_mₑ": 20, "hole_masses_by_direction_mₑ": {"in the ab plane": 19, "along c": 21}, "hole_density_of_states_mass_mₑ": 9.7, "effective_density_of_valence_states_at_300_K_per_cm3": 7.6e+20, "distance_to_the_next_valence_band_of_its_spin_eV": 0.0}, "ground_state": {"method": "r²SCAN+U+rVV10", "program": "dft", "energy_above_hull_meV_per_atom": 74, "magnetic_order": "antiferromagnetic"}, "notes_on_the_results": {"notes": ["Electrons: 530 mₑ in the ab plane and 170 along c, with a harmonic mean of 310. Their density-of-states mass, with all bands and valleys, is 31.0 mₑ. At the edge's own wavevector, the next band of its spin lies 0.01 eV higher. Among the states within 0.1 eV of the edge, that vertical distance falls to zero.", "A check of the slopes at some points suggests that the interpolation makes the electrons about 8% too heavy.", "The remaining notes are on the crystal's structure and ground state.", "Another structure of this formula, one built by analogy with a form of NaFeCl₄, in space group P2_12_12_1, lies 52 meV per atom below the crystal."], "on_the_method": {"known_error": "We have no test on magnets or on bands as narrow as its electrons' and holes', whose masses depend strongly on the functional and the U, and whose real carriers often hop as small polarons."}}, "run_times": {"this_property": ["r²SCAN+U+rVV10 single point with band energies, 7 runs (48 atoms, 32 k-points, spin-polarised): from 38 s (bands at 9 k-points) to 20 min (bands at 160 k-points) on 16 vCPUs, summing to 80 min.", "BoltzTraP2, band interpolation and Boltzmann transport (48 atoms, 94 bands, 55 irreducible k-points): 6 s on 4 vCPUs (AMD EPYC).", "Together these used 21 vCPU-hours."]}}